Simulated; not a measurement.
{"formula": "BiAlO3", "space_group": "I4/mcm", "property": "band gap under pressure", "method": {"name": "r²SCAN, from cells of slightly less and more volume with the shape and atoms relaxed, at 0 K", "program": "dft", "known_error": "In our tests of r²SCAN on nine mostly stiff crystals without moments, the gap's dE/d ln V was on average 1.0 eV from the measured one and its dE/dP 7 meV per GPa, though a soft crystal's error per GPa can be many times that."}, "notes": ["The slopes leave out spin–orbit coupling, which can change them.", "The remaining notes are on the crystal's structure and ground state.", "With spin–orbit coupling a gap in r²SCAN is usually too narrow, so it needn't be nearer the real one than the gap without."], "caution": "Some of these results are doubtful; see the notes after them.", "values": {"gap_slope_with_pressure_meV_per_GPa": 9.3, "gap_slope_with_log_volume_eV": -1.89, "least_direct_gap_slope_with_log_volume_eV": -0.6, "hydrostatic_bulk_modulus_GPa": 203}, "structure": {"cell": {"a": 5.301, "c": 7.617}, "sites": [["Bi", "4b", 0, 0.5, 0.25], ["Al", "4c", 0, 0, 0], ["O", "4a", 0, 0, 0.25], ["O", "8h", 0.2045, 0.7045, 0]], "relaxed_in": "r²SCAN", "starting_structure": "a calculated one from the Open Quantum Materials Database"}, "ground_state": {"method": "r²SCAN", "program": "dft", "energy_above_hull_meV_per_atom": 93, "band_gap_eV": 2.05, "band_gap_with_spin_orbit_eV": 1.61, "magnetic_order": "none"}, "notes_on_the_results": {"notes": ["With 2% less and more volume (steps of 0.02 in ln V), and the shape and atoms relaxed, the pressure changes by +4.25 and −3.89 GPa, which is a bulk modulus of 203 GPa. Each 1% of volume changes a by 0.36% and c by 0.27%.", "The r²SCAN gap changes by +38 meV when squeezed and by −37 meV when stretched, so dE/d ln V is −1.89 eV and dE/dP is 9.3 meV per GPa.", "The least direct gap changes by +9 meV when squeezed and by −16 meV when stretched, so its dE/d ln V is −0.60 eV and its dE/dP is 3.0 meV per GPa. The two sides differ, so that slope is rough.", "A small strain leads to a lower energy, so the structure may be unstable, and these results are for it with its symmetry kept.", "A slope of under 1 eV in the volume is within the method's error, so even its sign is unsure.", "The remaining notes are on the crystal's structure and ground state.", "Another structure of this formula, one built by analogy with a form of BiGaO₃, in space group Pcca, lies 46 meV per atom below the crystal.", "Another structure of this formula, a measured one (COD 4002369) in space group R3c, lies 39 meV per atom below the crystal.", "Without spin–orbit coupling, a wide gap in r²SCAN of an oxide of Bi is typically within about 10% of the measured edge of absorption."]}, "run_times": {"this_property": ["r²SCAN relaxation in a fixed cell, 5 runs (10 atoms, 7×7×7 k-mesh): from 10 s (1 step) to 17 s (3 steps) on 4 vCPUs (Intel Xeon), summing to 66 s.", "r²SCAN single point with band energies, 3 runs (10 atoms, bands at 46 k-points): from 8 s (5×5×5 k-mesh) to 10 s (75 k-points) on 4 vCPUs (Intel Xeon), summing to 26 s.", "Together these used 6.1 vCPU-minutes."]}}